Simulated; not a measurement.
{"formula": "Ti8GeSi7", "space_group": "P-1", "property": "a calculation that gave no result", "of": {"calculation": "a search for hops in a learned potential", "settings": {"ion": "Si", "by": "vacancy"}}, "method": {"name": "a search for hops in a learned potential, for the crystal as relaxed in r²SCAN", "program": "UPET 0.3.1, and the DFT code"}, "structure": {"cell": {"a": 8.227, "b": 8.233, "c": 8.837, "alpha": 110.16, "beta": 110.12, "gamma": 105.11}, "sites": [["Ti", "2i", 0.0361, 0.2114, 0.3754], ["Ti", "2i", 0.0871, 0.405, 0.1279], ["Ti", "2i", 0.1625, 0.8411, 0.3771], ["Ti", "2i", 0.2143, 0.0393, 0.1246], ["Ti", "2i", 0.2862, 0.4585, 0.872], ["Ti", "2i", 0.3359, 0.6592, 0.6243], ["Ti", "2i", 0.4129, 0.0894, 0.8751], ["Ti", "2i", 0.4608, 0.2888, 0.6227], ["Ge", "2i", 0.2594, 0.7118, 0.1248], ["Si", "2i", 0.0121, 0.4679, 0.625], ["Si", "2i", 0.0934, 0.1368, 0.8748], ["Si", "2i", 0.1565, 0.112, 0.625], ["Si", "2i", 0.2382, 0.7831, 0.8725], ["Si", "2i", 0.344, 0.3869, 0.3751], ["Si", "2i", 0.4068, 0.3622, 0.1249], ["Si", "2i", 0.49, 0.0353, 0.3773]], "relaxed_in": "r²SCAN", "starting_structure": "an ordered model of a disordered alloy, made by putting other elements into a structure from the Materials Project or the Crystallography Open Database and relaxing it with the learned potential PET-OMat"}, "ground_state": {"method": "r²SCAN", "program": "dft", "energy_above_hull_meV_per_atom": 8, "magnetic_order": "none"}, "notes_on_the_results": {"notes": ["No barrier is given for Si by vacancies in all three directions, since the lowest path that was found between Si's own sites needs a hop of 3.43 Å, while Ge's lie 2.46 Å from them, so that a cycle of jumps through those, which isn't tried, may be lower. So DFT had no sound path to calculate. The search ran in the learned potential PET-MAD, in a supercell of 64 atoms that repeats every 9.8 Å, with the crystal's lattice held. The vacancy and its saddles were then relaxed again in a cell of 256 atoms (16.4 Å), whose energies are given. The vacancy is lowest at Si4. It is 0.01 eV higher at Si7, 0.23 eV higher at Si5, 0.24 eV higher at Si6 and 0.25 eV higher at Si2. Energies are counted from the vacancy's lowest form. The vacancy's lowest hops are one from Si7 to Si7, of 2.40 Å, with its saddle at 0.83 eV; one from Si4 to Si1, of 2.40 Å, at 1.00 eV; one from Si6 to Si2, of 2.39 Å, at 1.06 eV; one from Si5 to Si6, of 2.39 Å, at 1.08 eV; one from Si5 to Si5, of 2.39 Å, at 1.08 eV. Of 52 candidate hops, 14 were followed to a saddle. As the potential relaxes them, without DFT, the hops that it followed to a saddle cross the crystal in all three directions at 2.72 eV, which fails a check and may be far off. That figure doesn't count as a value. Every barrier, place, length and energy here, but the perfect crystal's, comes from structures that the learned potential relaxed and DFT didn't. In the supercell the potential has 1.09 eV for the saddle that limits its own easiest path, and on the same structures, with no atom moved, a second potential, PET-OMat, has 0.99 eV."]}, "run_times": {"this_calculation": ["The learned potential PET-MAD, relaxations and nudged elastic bands for a vacancy's hops (63 atoms, at least 14 paths, minima and saddles relaxed again with 255 atoms): 6.2 min on 16 vCPUs (AMD EPYC)."]}}